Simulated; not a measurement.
{"formula": "Tm2Cu2O5", "space_group": "Pna2_1", "property": "altermagnetism and spin splitting", "method": {"name": "r²SCAN+U (U = 3 eV on Cu)", "program": "our DFT code", "known_error": "Its classing of a given order agreed with a second analysis for all 137 antiferromagnets in our tests, and r²SCAN overstated the largest splitting by 40% in the one metal that we set against photoemission (Yang et al., arXiv:2405.12575)."}, "notes": ["These values belong to the calculated collinear order, which may well not be the real one, and another order would have others.", "In the calculated order, spins are parallel out to 5.39 Å, and opposed in all of the Cu1–Cu2 pairs at 5.67 Å and in all at 5.82 Å. An element's sites are numbered as they come in the structure. The real crystal's pattern can be another.", "The class leaves out the moments of the 4f electrons that are held in the core, and so holds only while those have no order of their own.", "The remaining notes are on the crystal's structure and ground state.", "Tm is calculated as trivalent, with its 4f electrons held in the core, so their moment and levels are left out. Its PAW file is pslibrary's, regenerated with an added f projector that was set by agreement with VASP.", "Tm's empty 4f level may really lie below the conduction band, and narrow the gap.", "In our tests on ten oxides and oxychlorides of divalent Cu, the gap in r²SCAN with a U missed measured ones by 0.4 eV on average, and was from 1.0 too narrow to 0.4 too wide.", "r²SCAN+U can choose the wrong magnetic order, or give one to a crystal that really has none."], "structure": {"cell": {"a": 10.7, "b": 3.417, "c": 12.334}, "sites": [["Tm", "4a", 0.0426, 0.22, 0], ["Tm", "4a", 0.2077, 0.2202, 0.3296], ["Cu", "4a", 0.0108, 0.3414, 0.7171], ["Cu", "4a", 0.2387, 0.1542, 0.6131], ["O", "4a", 0.0714, 0.2794, 0.5661], ["O", "4a", 0.0764, 0.7259, 0.357], ["O", "4a", 0.1248, 0.3195, 0.1649], ["O", "4a", 0.1738, 0.7209, 0.9732], ["O", "4a", 0.1781, 0.2158, 0.7644]], "relaxed_in": "r²SCAN+U (U = 3 eV on Cu)", "starting_structure": "a measured one from the Crystallography Open Database"}, "values": {"is_altermagnet_without_4f_moments": true, "largest_spin_moment_within_a_sphere_without_4f_moments_μB": 0.67, "wave_type": "d", "mean_splitting_in_the_top_1_eV_of_filled_states_eV": 0.009, "mean_splitting_in_the_bottom_1_eV_of_empty_states_eV": 0.0, "largest_splitting_in_those_filled_states_eV": 0.068, "is_clearly_below_other_sorts_of_order": false, "best_other_order_less_best_altermagnet_meV_per_magnetic_atom": 0.3}, "ground_state": {"method": "r²SCAN+U", "program": "our DFT code", "energy_above_hull_meV_per_atom": 17, "magnetic_order_without_4f_moments": "antiferromagnetic"}, "notes_on_the_results": {"notes": ["It is an altermagnet, of d-wave type. No translation or inversion takes one spin's atoms to the other's, but a twofold screw rotation does. So the two spins' bands are split, with a sign that changes across two surfaces through Γ. Of the orders that were searched, the best that isn't an altermagnet lies 0.6 meV per Cu higher. An order that alternates from cell to cell is no altermagnet. For each of the 7 distinct ways to double the cell, the one that is most like this order was also run, with no atom moved from this order's own relaxed structure. The lowest of those, which alternates across the (001) planes, lies within 0.5 meV per Cu of it, which is too close to rank. The energy that is given for the best other order counts the lowest of the doubled cells too.", "The splittings leave out spin–orbit coupling, and are between each band and the same band of the other spin at its k-point. A mean splitting is over a mesh of 251 k-points that is skewed to keep off the planes where symmetry allows no splitting. The largest splitting found in the top 1 eV of the filled states is 0.068 eV, between −0.47 and −0.40 eV from the valence top, at a point near k = (0.22, 0, 0.22). Bands are paired in order of energy, which understates a splitting where they cross. Here k is in the reciprocal axes of the conventional cell."]}, "run_times": {"this_property": ["Our DFT code, r²SCAN+U single point with band energies (36 atoms, 108 k-points, bands at 125 k-points, spin-polarised): 3.5 min on 16 vCPUs (AMD EPYC).", "Our DFT code, r²SCAN+U single point, 8 runs (spin-polarised): from 44 s (36 atoms, 48 k-points) to 2.4 min (72 atoms, 24 k-points) on 16 vCPUs (AMD EPYC), summing to 15 min.", "Together these used 4.9 vCPU-hours."]}}